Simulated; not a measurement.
{"formula": "C5H3BrN2S", "space_group": "P2_1/c", "property": "spin–orbit splittings at the band edges", "method": {"name": "r²SCAN with spin–orbit coupling", "program": "dft", "known_error": "In our tests on 11 semiconductors with no atom heavier than tellurium, r²SCAN's split-off energies were typically 5% under the measured ones (in Carrier and Wei, arXiv:cond-mat/0403409), while its gaps are usually too narrow, and its spin splittings have had only one test against measurement (Sakano et al., arXiv:1205.3005)."}, "notes": ["The bands, and so the gap, were made self-consistent with spin–orbit coupling, with no atom moved.", "The crystal has an inversion, which with time reversal keeps every level twofold, so no band's spins are split.", "Coordinates of k are in the reciprocal axes of the conventional cell.", "The remaining notes are on the crystal's structure and ground state.", "In a crystal of molecules, the gap in r²SCAN+rVV10 was typically 35 to 45% narrower than by G₀W₀ in our tests."], "values": {"r²SCAN_gap_without_the_coupling_eV": 3.49, "r²SCAN_gap_with_the_coupling_eV": 3.49, "valence_top_at": "near k = (0.33, 0, −0.67)", "conduction_bottom_at": "near k = (0.48, 0.33, −0.23)", "valence_spin_splitting_meV": 0, "valence_spin_splitting_coefficient_α_eV_Å": 0, "conduction_spin_splitting_meV": 0, "conduction_spin_splitting_coefficient_α_eV_Å": 0}, "structure": {"cell": {"a": 3.827, "b": 16.929, "c": 10.028, "beta": 111.58}, "sites": [["C", "4e", 0.0738, 0.2307, 0.3712], ["C", "4e", 0.1382, 0.6512, 0.6131], ["C", "4e", 0.1424, 0.6659, 0.7498], ["C", "4e", 0.262, 0.5751, 0.5931], ["C", "4e", 0.3572, 0.5338, 0.7186], ["H", "4e", 0.0295, 0.2304, 0.0682], ["H", "4e", 0.1892, 0.1726, 0.4038], ["H", "4e", 0.2779, 0.5517, 0.4954], ["N", "4e", 0.0036, 0.2186, 0.9634], ["N", "4e", 0.0097, 0.7395, 0.7599], ["S", "4e", 0.3032, 0.5851, 0.8603], ["Br", "4e", 0.4655, 0.5703, 0.2527]], "relaxed_in": "r²SCAN+rVV10", "starting_structure": "a measured one from the Crystallography Open Database"}, "ground_state": {"method": "r²SCAN+rVV10", "program": "dft", "energy_above_hull_meV_per_atom": 327, "magnetic_order": "none"}, "notes_on_the_results": {"notes": ["Without the coupling, neither edge is a threefold level that lies clear of the other bands, so no split-off energy is given."]}, "run_times": {"this_property": ["r²SCAN single point (48 atoms, 16 k-points): 26 s on 4 vCPUs (Intel Xeon).", "r²SCAN single point (48 atoms, 72 k-points): 13 s on 16 vCPUs (AMD EPYC).", "r²SCAN single point with band energies, 3 runs (48 atoms, 16 k-points): from 11 s (bands at 15 k-points) to 24 s (bands at 56 k-points) on 16 vCPUs, summing to 47 s.", "r²SCAN+SOC single point with band energies (48 atoms, 16 k-points, with a search for the band edges over many further k-points): 30 s on 16 vCPUs (Intel Xeon).", "Together these used 26 vCPU-minutes."]}}